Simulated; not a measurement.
{"formula": "La2Ir3CuSn4", "space_group": "P-4m2", "property": "plasma frequency and Fermi velocity", "method": {"name": "r²SCAN", "program": "The DFT code and BoltzTraP2 26.3.1", "known_error": "In our tests on 28 metals, its plasma frequencies missed the measured ones by 13% in the median and were mostly too high, most of all in the magnets Fe and FeSn, at 1.7 and 2.6 times the measured."}, "notes": ["BoltzTraP2 interpolated the bands from 234 irreducible k-points. The sums over the Fermi surface are at 300 K, without spin–orbit coupling. The plasma frequency is Drude's, unscreened. All electrons are taken to have one mean free path λ, which isn't calculated. Correlations that make electrons heavier are left out."], "values": {"plasma_frequency_eV": 3.82, "rms_fermi_velocity_1e5_m_per_s": 4.64, "resistivity_times_mean_free_path_1e-16_ohm_m2": 16.7, "lowest_plasma_frequency_eV": 2.04, "highest_plasma_frequency_eV": 4.45, "resistivity_times_mean_free_path_along_best_axis_1e-16_ohm_m2": 12.3, "resistivity_times_mean_free_path_along_worst_axis_1e-16_ohm_m2": 55.6}, "structure": {"cell": {"a": 4.534, "c": 10.713}, "sites": [["La", "2g", 0, 0.5, 0.2494], ["Ir", "1a", 0, 0, 0], ["Ir", "2g", 0, 0.5, 0.6311], ["Cu", "1b", 0.5, 0.5, 0], ["Sn", "1c", 0.5, 0.5, 0.5], ["Sn", "1d", 0, 0, 0.5], ["Sn", "2g", 0, 0.5, 0.8733]], "relaxed_in": "r²SCAN", "starting_structure": "a calculated one from the Alexandria database"}, "ground_state": {"method": "r²SCAN", "program": "dft", "energy_above_hull_meV_per_atom": 36, "magnetic_order": "none"}, "notes_on_the_results": {"notes": ["The plasma frequency is 4.45 eV in the ab plane and 2.04 along c, with a root mean square of 3.82. On their own k-mesh, these sums have 0.57 states per eV and atom at the Fermi level.", "The resistivity times λ is 12.3 × 10⁻¹⁶ Ω m² in the ab plane and 55.6 along c, with a harmonic mean of 16.7."]}, "run_times": {"this_property": ["r²SCAN single point with band energies (10 atoms, 196 k-points, bands at 42 k-points): 24 s on 4 vCPUs (AMD EPYC).", "r²SCAN single point with band energies, 4 runs (10 atoms, 196 k-points): from 14 s (bands at 105 k-points) to 39 s (bands at 320 k-points) on 16 vCPUs (AMD EPYC), summing to 1.8 min.", "BoltzTraP2, band interpolation and Boltzmann transport, 3 runs (10 atoms, 8 bands): from 3 s (42 irreducible k-points) to 4 s (234 irreducible k-points) on 4 vCPUs (AMD EPYC), summing to 11 s.", "Together these used 31 vCPU-minutes."]}}